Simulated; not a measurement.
{"formula": "MgPd2Sn2", "space_group": "Pmmn", "property": "relaxed structure and formation energy", "method": {"name": "r²SCAN", "program": "dft", "known_error": "On alloys and other crystals with few anions or none in our tests, it missed measured formation enthalpies by 0.05 eV per atom and volumes by 1.5% on average. Its competing phases and elements may have used any of our builds. Put on one zero, their energies agreed within 0.13 meV per atom in nine of ten, but about one magnetic run in fifty ended in another state."}, "notes": ["A learned potential took the relaxation's first steps, and DFT finished it. No distortion of lower symmetry was looked for, except any that an order of spins or orbitals brings, so the crystal may be unstable against one.", "The values with spin–orbit coupling rest on a further run, with no atom moved. All the others leave it out.", "The hull is built from a list of measured and predicted phases of these elements, in the same method. Most of those were relaxed by a learned potential and then loosely by DFT, which in a few left the potential's cell as it was.", "In our tests the cohesive energies of 22 transition metals missed by 0.4 eV per atom on average, and a compound carries its elements' errors in proportion.", "The states at the Fermi level are averaged over about 0.1 eV.", "A label such as Pd1 counts that element's sites, in the structure's order.", "The formation energy is relative to hcp Mg, fcc Pd (ferromagnetic in r²SCAN, unlike the real metal; the moments lower that metal by about 10 meV per Pd atom) and grey Sn.", "Our list of phases has no other structure of this formula, so none was compared.", "r²SCAN puts grey tin, the reference for Sn, about 0.1 eV per atom too far below white tin, the metal (against the real difference in Mehl et al., arXiv:2010.07168). So a metal's formation energy can be about 0.1 eV too high for each Sn atom, as our fit to measured intermetallics also finds, with a wide scatter. That changes its energy above the hull only where elemental Sn is a competing phase."], "values": {"formation_energy_eV_per_atom": -0.554, "energy_above_hull_meV_per_atom": 0, "cohesive_energy_eV_per_atom": 3.84, "band_gap_eV": 0.0, "states_at_fermi_level_per_eV_per_atom": 0.29, "unenhanced_sommerfeld_coefficient_mJ_per_K2_per_mol_of_atoms": 0.68, "density_g_per_cm3": 8.01, "volume_Å3_per_atom": 19.68, "magnetic_order": "none", "formation_energy_with_spin_orbit_eV_per_atom": -0.549, "band_gap_with_spin_orbit_eV": 0.0, "states_at_fermi_level_with_spin_orbit_per_eV_per_atom": 0.29, "dimensions_of_bonding": 3, "is_polar": false, "nearest_neighbours_Å": {"Pd–Sn": 2.74, "Mg–Pd": 2.76}, "neighbours": {"Mg": "6 Pd (2 at 2.76 and 4 at 2.80 Å) and 6 Sn (1 at 3.09, 4 at 3.22 and 1 at 3.23 Å)", "Pd1": "4 Sn (2 at 2.75 and 2 at 2.81 Å), 4 Mg at 2.80 Å and 5 Pd (1 at 3.14 and 4 at 3.22 Å)", "Pd2": "6 Sn (2 at 2.74, 2 at 2.77 and 2 at 2.78 Å), 2 Mg at 2.76 Å and 1 Pd at 3.14 Å", "Sn1": "4 Pd (2 at 2.77 and 2 at 2.78 Å), 1 Mg at 3.09 Å and 5 Sn (1 at 3.20 and 4 at 3.22 Å)", "Sn2": "6 Pd (2 at 2.74, 2 at 2.75 and 2 at 2.81 Å), 1 Sn at 3.20 Å and 5 Mg (4 at 3.22 and 1 at 3.23 Å)"}, "lowest_mixture_of_other_formulas": [{"formula": "Mg2Pd3Sn2", "space_group": "R3m", "share_of_atoms": 0.7, "formation_energy_eV_per_atom": -0.64, "structure_is_from": "OQMD"}, {"formula": "PdSn2", "space_group": "Fm-3m", "share_of_atoms": 0.3, "formation_energy_eV_per_atom": -0.338, "structure_is_by_analogy": true}], "energy_above_that_mixture_meV_per_atom": -5}, "structure": {"origin_choice": 2, "cell": {"a": 4.51, "b": 4.586, "c": 9.514}, "sites": [["Mg", "2a", 0.25, 0.25, 0.1714], ["Pd", "2b", 0.25, 0.75, 0.0027], ["Pd", "2b", 0.25, 0.75, 0.3326], ["Sn", "2a", 0.25, 0.25, 0.4959], ["Sn", "2a", 0.25, 0.25, 0.8319]], "relaxed_in": "r²SCAN", "before_relaxation": {"source": "a calculated one from the Alexandria database", "space_group": "Pmmn", "origin_choice": 2, "cell": {"a": 4.544, "b": 4.604, "c": 9.66}, "sites": [["Mg", "2a", 0.25, 0.25, 0.1706], ["Pd", "2b", 0.25, 0.75, 0.0036], ["Pd", "2b", 0.25, 0.75, 0.3317], ["Sn", "2a", 0.25, 0.25, 0.4951], ["Sn", "2a", 0.25, 0.25, 0.8314]]}}, "notes_on_the_results": {"notes": ["The PdSn₂ in the mixture lies 7 meV per atom below a measured form, which is in space group I4_1/acd (COD 1536200).", "The relaxed crystal is itself among the listed phases, one from Alexandria.", "No lower state came from starting with parallel spins."]}, "run_times": {"relaxation_and_ground_state": ["The learned potential PET-MAD, first guess at the structure, which DFT may not use (10 atoms): 13 s on 4 vCPUs (Intel Xeon).", "r²SCAN single point, 5 runs (10 atoms): from 9 s (180 k-points, light settings) to 24 s (180 k-points, spin-polarised, light settings) on 4 vCPUs, summing to 76 s.", "r²SCAN relaxation, 2 runs (10 atoms): 31 s (448 k-points, 5 steps) and 43 s (196 k-points, 4 steps) on 4 vCPUs (Intel Xeon).", "r²SCAN single point with band energies (10 atoms, 216 k-points, bands at 203 k-points): 35 s on 4 vCPUs (AMD EPYC 9R45).", "r²SCAN single point with density of states (10 atoms, 147 k-points, 1,176-point k-mesh for the density of states): 21 s on 4 vCPUs (Intel Xeon 6975P-C).", "r²SCAN+SOC single point with density of states (10 atoms, 147 k-points, 1,176-point k-mesh for the density of states): 56 s on 16 vCPUs (AMD EPYC).", "Together these used 30 vCPU-minutes."]}}